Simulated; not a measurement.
{"series": "Ions by the loss of F from AsOₙF, in the gas", "what_changes": "the number of O ligands, n", "about": "These values are gathered from the members' own records, and the series may have further members that aren't given here. A pair of members is compared in the methods that have both. The methods disagree on it if two put it in opposite orders, each by more than any stated margin, and it's otherwise too close to tell if one is within that margin. Signs are counted likewise. A percentage is null where the mean size is within the margin. Agreement between methods doesn't show that they're right.", "quantities": [{"quantity": "the threshold at 0 K of dissociative attachment, with the electron on what is lost, in eV", "methods_and_checks": ["A threshold is the least energy that an electron has to bring for the parts at rest, with no barrier or resonance calculated, and a negative one means that the step gives out energy. Single points in PySCF, in a triple-zeta basis with diffuse functions (quadruple zeta for CCSD(T)), on ωB97X-D3(BJ) structures, with a shared spin–orbit shift and, unless the value is vertical, zero-point energy. A member may never have been made. Each ion has the lowest form that any start reached. Other isomers weren't searched for, and may lie lower. Thresholds of attachment aren't checked against measurements."], "members": [{"member": "e⁻ + AsF → As + F⁻", "ωB97M-V": 0.9, "PBE0-D3(BJ)": 0.94, "r²SCAN-D4": 1.0, "B2GP-PLYP-D3(BJ)": 0.82, "CCSD(T)": 0.76}, {"member": "e⁻ + AsOF → AsO + F⁻", "ωB97M-V": 1.51, "PBE0-D3(BJ)": 1.51, "r²SCAN-D4": 1.57, "B2GP-PLYP-D3(BJ)": 1.42, "CCSD(T)": 1.5}, {"member": "e⁻ + AsO2F → AsO2 + F⁻", "ωB97M-V": 0.48, "PBE0-D3(BJ)": 0.49, "r²SCAN-D4": 0.45, "B2GP-PLYP-D3(BJ)": 0.44, "CCSD(T)": 0.61}], "agreement": {"margin": 0.05, "all methods": {"on_each_member's_sign": {"agree": 3, "disagree": 0}, "on_each_pair's_order": {"agree": 3, "disagree": 0}}, "PBE0-D3(BJ) against ωB97M-V": {"on_each_member's_sign": {"agree": 3, "disagree": 0}, "on_each_pair's_order": {"agree": 3, "disagree": 0}, "mean_difference": 0.0167, "mean_absolute_difference_as_percent_of_the_mean_size": 1.7, "mean_absolute_difference_in_changes_between_members_as_percent_of_their_mean_size": 3.9}, "r²SCAN-D4 against ωB97M-V": {"on_each_member's_sign": {"agree": 3, "disagree": 0}, "on_each_pair's_order": {"agree": 3, "disagree": 0}, "mean_difference": 0.0433, "mean_absolute_difference_as_percent_of_the_mean_size": 6.6, "mean_absolute_difference_in_changes_between_members_as_percent_of_their_mean_size": 12.6}, "B2GP-PLYP-D3(BJ) against ωB97M-V": {"on_each_member's_sign": {"agree": 3, "disagree": 0}, "on_each_pair's_order": {"agree": 3, "disagree": 0}, "mean_difference": -0.07, "mean_absolute_difference_as_percent_of_the_mean_size": 7.3, "mean_absolute_difference_in_changes_between_members_as_percent_of_their_mean_size": 4.9}, "CCSD(T) against ωB97M-V": {"on_each_member's_sign": {"agree": 3, "disagree": 0}, "on_each_pair's_order": {"agree": 3, "disagree": 0}, "mean_difference": -0.00667, "mean_absolute_difference_as_percent_of_the_mean_size": 9.7, "mean_absolute_difference_in_changes_between_members_as_percent_of_their_mean_size": 26.2}}}, {"quantity": "the threshold at 0 K of dissociative ionisation, in eV", "methods_and_checks": ["A threshold is the least energy that an electron has to bring for the parts at rest, with no barrier or resonance calculated, and a negative one means that the step gives out energy. Single points in PySCF, in a triple-zeta basis with diffuse functions (quadruple zeta for CCSD(T)), on ωB97X-D3(BJ) structures, with a shared spin–orbit shift and, unless the value is vertical, zero-point energy. A member may never have been made. Each ion has the lowest form that any start reached. Other isomers weren't searched for, and may lie lower. The check that follows covers only the members that are marked as within it. On 16 measured thresholds of dissociative ionisation (of halomethanes, three hydrides and three carbonyls), ωB97M-V is off by a mean of 0.25 eV (2.1%), which passes the limit of 3% that was set beforehand, as do its trends."], "members": [{"member": "e⁻ + AsF → As⁺ + F + 2 e⁻", "note": "One determinant may give only part of the spin–orbit lowering of the free As⁺, so thresholds that produce it may be too high.", "ωB97M-V": 13.84, "PBE0-D3(BJ)": 13.98, "r²SCAN-D4": 14.26, "B2GP-PLYP-D3(BJ)": 13.85, "CCSD(T)": 13.9}, {"member": "e⁻ + AsOF → AsO⁺ + F + 2 e⁻", "ωB97M-V": 13.17, "PBE0-D3(BJ)": 13.22, "r²SCAN-D4": 13.36, "B2GP-PLYP-D3(BJ)": 13.04, "CCSD(T)": 13.11}, {"member": "e⁻ + AsO2F → AsO2⁺ + F + 2 e⁻", "ωB97M-V": 14.29, "PBE0-D3(BJ)": 14.42, "r²SCAN-D4": 14.6, "B2GP-PLYP-D3(BJ)": 14.53, "CCSD(T)": 14.62}], "agreement": {"margin": 0.05, "all methods": {"on_each_member's_sign": {"agree": 3, "disagree": 0}, "on_each_pair's_order": {"agree": 3, "disagree": 0}}, "PBE0-D3(BJ) against ωB97M-V": {"on_each_member's_sign": {"agree": 3, "disagree": 0}, "on_each_pair's_order": {"agree": 3, "disagree": 0}, "mean_difference": 0.107, "mean_absolute_difference_as_percent_of_the_mean_size": 0.8, "mean_absolute_difference_in_changes_between_members_as_percent_of_their_mean_size": 8.0}, "r²SCAN-D4 against ωB97M-V": {"on_each_member's_sign": {"agree": 3, "disagree": 0}, "on_each_pair's_order": {"agree": 3, "disagree": 0}, "mean_difference": 0.307, "mean_absolute_difference_as_percent_of_the_mean_size": 2.2, "mean_absolute_difference_in_changes_between_members_as_percent_of_their_mean_size": 20.5}, "B2GP-PLYP-D3(BJ) against ωB97M-V": {"on_each_member's_sign": {"agree": 3, "disagree": 0}, "on_each_pair's_order": {"agree": 3, "disagree": 0}, "mean_difference": 0.04, "mean_absolute_difference_as_percent_of_the_mean_size": 0.9, "mean_absolute_difference_in_changes_between_members_as_percent_of_their_mean_size": 33.0}, "CCSD(T) against ωB97M-V": {"on_each_member's_sign": {"agree": 3, "disagree": 0}, "on_each_pair's_order": {"agree": 3, "disagree": 0}, "mean_difference": 0.11, "mean_absolute_difference_as_percent_of_the_mean_size": 1.1, "mean_absolute_difference_in_changes_between_members_as_percent_of_their_mean_size": 34.8}}}, {"quantity": "the threshold at 0 K of dissociative attachment, with the electron on what remains, in eV", "methods_and_checks": ["A threshold is the least energy that an electron has to bring for the parts at rest, with no barrier or resonance calculated, and a negative one means that the step gives out energy. Single points in PySCF, in a triple-zeta basis with diffuse functions (quadruple zeta for CCSD(T)), on ωB97X-D3(BJ) structures, with a shared spin–orbit shift and, unless the value is vertical, zero-point energy. A member may never have been made. Each ion has the lowest form that any start reached. Other isomers weren't searched for, and may lie lower. Thresholds of attachment aren't checked against measurements."], "members": [{"member": "e⁻ + AsF → As⁻ + F", "ωB97M-V": 3.43, "PBE0-D3(BJ)": 3.37, "r²SCAN-D4": 3.44, "B2GP-PLYP-D3(BJ)": 3.46, "CCSD(T)": 3.39}, {"member": "e⁻ + AsOF → AsO⁻ + F", "ωB97M-V": 3.56, "PBE0-D3(BJ)": 3.32, "r²SCAN-D4": 3.38, "B2GP-PLYP-D3(BJ)": 3.54, "CCSD(T)": 3.6}, {"member": "e⁻ + AsO2F → AsO2⁻ + F", "ωB97M-V": 0.25, "PBE0-D3(BJ)": 0.33, "r²SCAN-D4": 0.46, "B2GP-PLYP-D3(BJ)": 0.28, "CCSD(T)": 0.4}], "agreement": {"margin": 0.05, "all methods": {"on_each_member's_sign": {"agree": 3, "disagree": 0}, "on_each_pair's_order": {"agree": 2, "disagree": 1}}, "PBE0-D3(BJ) against ωB97M-V": {"on_each_member's_sign": {"agree": 3, "disagree": 0}, "on_each_pair's_order": {"agree": 2, "disagree": 0, "too_close_to_tell": 1}, "mean_difference": -0.0733, "mean_absolute_difference_as_percent_of_the_mean_size": 5.2, "mean_absolute_difference_in_changes_between_members_as_percent_of_their_mean_size": 9.7}, "r²SCAN-D4 against ωB97M-V": {"on_each_member's_sign": {"agree": 3, "disagree": 0}, "on_each_pair's_order": {"agree": 2, "disagree": 1}, "mean_difference": 0.0133, "mean_absolute_difference_as_percent_of_the_mean_size": 5.5, "mean_absolute_difference_in_changes_between_members_as_percent_of_their_mean_size": 11.8}, "B2GP-PLYP-D3(BJ) against ωB97M-V": {"on_each_member's_sign": {"agree": 3, "disagree": 0}, "on_each_pair's_order": {"agree": 3, "disagree": 0}, "mean_difference": 0.0133, "mean_absolute_difference_as_percent_of_the_mean_size": 1.1, "mean_absolute_difference_in_changes_between_members_as_percent_of_their_mean_size": 1.5}, "CCSD(T) against ωB97M-V": {"on_each_member's_sign": {"agree": 3, "disagree": 0}, "on_each_pair's_order": {"agree": 3, "disagree": 0}, "mean_difference": 0.05, "mean_absolute_difference_as_percent_of_the_mean_size": 3.2, "mean_absolute_difference_in_changes_between_members_as_percent_of_their_mean_size": 5.7}}}]}